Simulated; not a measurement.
{"formula": "NbWPd6", "space_group": "Pmm2", "property": "plasma frequency and Fermi velocity", "method": {"name": "r²SCAN", "program": "The DFT code and BoltzTraP2 26.3.1", "known_error": "In our tests on 28 metals, its plasma frequencies missed the measured ones by 13% in the median and were mostly too high, most of all in the magnets Fe and FeSn, at 1.7 and 2.6 times the measured."}, "notes": ["BoltzTraP2 interpolated the bands from 288 irreducible k-points. The sums over the Fermi surface are at 300 K, without spin–orbit coupling. The plasma frequency is Drude's, unscreened. All electrons are taken to have one mean free path λ, which isn't calculated. Correlations that make electrons heavier are left out."], "values": {"plasma_frequency_eV": 3.68, "rms_fermi_velocity_1e5_m_per_s": 3.66, "resistivity_times_mean_free_path_1e-16_ohm_m2": 14.9, "lowest_plasma_frequency_eV": 2.77, "highest_plasma_frequency_eV": 4.86, "resistivity_times_mean_free_path_along_best_axis_1e-16_ohm_m2": 8.44, "resistivity_times_mean_free_path_along_worst_axis_1e-16_ohm_m2": 28.6}, "structure": {"cell": {"a": 4.563, "b": 5.448, "c": 4.839}, "sites": [["Nb", "1a", 0, 0, 0], ["W", "1d", 0.5, 0.5, 0.3129], ["Pd", "1b", 0, 0.5, 0.0077], ["Pd", "1c", 0.5, 0, 0.3152], ["Pd", "2g", 0, 0.2531, 0.4947], ["Pd", "2h", 0.5, 0.2529, 0.8192]], "relaxed_in": "r²SCAN", "starting_structure": "a calculated one from the Open Quantum Materials Database"}, "ground_state": {"method": "r²SCAN", "program": "dft", "energy_above_hull_meV_per_atom": 61, "magnetic_order": "none"}, "notes_on_the_results": {"notes": ["The plasma frequency is 4.86 eV along b, 3.06 along a and 2.77 along c, with a root mean square of 3.68. On their own k-mesh, these sums have 0.58 states per eV and atom at the Fermi level.", "The resistivity times λ is 8.44 × 10⁻¹⁶ Ω m² along b, 20.7 along a and 28.6 along c, with a harmonic mean of 14.9."]}, "run_times": {"this_property": ["r²SCAN single point with band energies (8 atoms, 360 k-points, bands at 112 k-points): 34 s on 4 vCPUs (AMD EPYC).", "r²SCAN single point with band energies, 2 runs (8 atoms, 360 k-points): 15 s (bands at 288 k-points) and 22 s (bands at 320 k-points) on 16 vCPUs (AMD EPYC).", "BoltzTraP2, band interpolation and Boltzmann transport, 2 runs (8 atoms, 5 bands): 3 s (112 irreducible k-points) and 4 s (288 irreducible k-points) on 4 vCPUs (AMD EPYC).", "Together these used 13 vCPU-minutes."]}}